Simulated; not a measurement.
{"material": "amorphous Sb₂₉Ge₂₃S₂₄Se₂₄", "nominal_atomic_percent": {"Ge": 23.0, "S": 24.0, "Sb": 29.0, "Se": 24.0}, "how_its_cells_were_made": "A learned potential (a NEP) cooled 6 melts of about 100 atoms (starting temperature 1200 K) at 0.7 K/ps, under 0.3 GPa, and another, PET-MAD, annealed them. VASP, in r²SCAN+rVV10 without spin, then relaxed each glass's atoms and volume at 0 K. The melts were cooled under a load, which was chosen to bring six trial glasses near their measured densities. So fast a quench leaves more disorder than a real glass has, and the composition may really crystallise or unmix.", "cell": "Number 1 of 6. One cell's values scatter about the glass's.", "atoms_in_the_cell": {"Ge": 22, "S": 23, "Sb": 28, "Se": 23}, "structure": {"method": "A learned potential's quench, last relaxed in r²SCAN+rVV10 by our DFT code.", "cubic_cell_side_angstrom": 13.865, "positions_angstrom": {"Ge": [[4.39, 4.49, 6.48], [9.6, 8.22, 13.83], [8.7, 4.08, 13.74], [12.13, 12.83, 8.74], [3.91, 2.15, 1.24], [11.77, 8.88, 8.85], [11.6, 12.92, 3.74], [3.82, 12.69, 12.64], [0.86, 13.29, 6.93], [7.05, 1.57, 2.06], [0.37, 1.16, 10.41], [4.07, 1.44, 8.04], [1.76, 1.86, 5.69], [12.6, 9.53, 4.86], [8.77, 4.72, 2.46], [5.03, 8.62, 10.9], [6.6, 10.75, 4.34], [10.75, 2.54, 4.92], [0.45, 0.27, 13.84], [8.55, 8.15, 9.97], [2.33, 6.76, 8.63], [7.87, 8.33, 1.84]], "S": [[1.83, 1.02, 1.86], [2.66, 3.31, 7.44], [5.2, 0.41, 2.06], [1.74, 12.24, 13.41], [3.83, 1.05, 4.98], [4.66, 11.06, 3.3], [13.45, 11.5, 4.21], [10.71, 9.71, 6.12], [4.03, 6.65, 7.16], [5.41, 11.62, 13.76], [6.55, 8.25, 9.04], [6.4, 9.27, 5.98], [10.98, 4.5, 3.43], [10.66, 6.23, 0.35], [11.54, 3.88, 6.68], [8.2, 6.71, 3.43], [12.76, 1.33, 3.94], [0.41, 7.0, 7.47], [8.33, 10.19, 3.06], [1.6, 1.77, 12.31], [7.29, 13.77, 11.49], [7.18, 2.26, 13.84], [3.06, 8.81, 9.39]], "Sb": [[5.22, 8.14, 1.09], [0.11, 2.8, 2.38], [6.85, 0.36, 9.12], [3.1, 12.5, 4.69], [12.69, 3.27, 10.01], [4.07, 1.43, 12.4], [4.34, 4.16, 3.74], [6.18, 11.25, 7.47], [12.72, 3.87, 12.87], [13.18, 8.22, 1.02], [9.36, 1.35, 8.09], [2.63, 8.7, 13.22], [1.5, 9.84, 1.82], [4.56, 7.16, 3.74], [1.57, 10.29, 10.98], [2.43, 5.01, 10.65], [5.05, 5.43, 0.03], [10.31, 1.84, 10.79], [0.97, 6.39, 12.74], [1.7, 7.34, 3.34], [11.02, 5.88, 11.77], [5.72, 2.91, 9.77], [11.67, 9.82, 12.91], [6.95, 11.34, 11.83], [11.88, 5.89, 5.32], [1.15, 8.78, 5.85], [9.73, 13.56, 0.25], [9.51, 7.53, 6.1]], "Se": [[3.99, 11.57, 10.54], [12.71, 13.23, 11.08], [7.12, 3.29, 3.8], [8.72, 11.14, 13.68], [12.74, 0.82, 7.43], [13.6, 11.15, 8.03], [3.6, 11.59, 7.03], [1.46, 3.97, 4.31], [9.9, 10.05, 10.18], [7.98, 7.43, 12.18], [4.83, 5.94, 11.25], [13.11, 8.41, 11.05], [9.07, 4.16, 10.98], [11.55, 8.32, 3.07], [2.51, 4.95, 0.47], [7.15, 12.71, 5.55], [6.48, 3.73, 7.38], [11.79, 12.39, 1.33], [9.82, 12.65, 8.32], [10.06, 6.73, 8.69], [2.09, 0.14, 9.11], [10.78, 2.66, 0.33], [8.84, 0.18, 2.66]]}}, "density": {"method": "The volume that VASP's r²SCAN+rVV10 gave after the learned potential's quench.", "known_error": "It was about 4% under the measured density in 32 chalcogenide glasses and films.", "g_per_cm3": 4.71}, "thermal_conductivity": {"method": "Calculated by the harmonic theory of Allen and Feldman, in r²SCAN+rVV10 without spin, by our plane-wave PAW DFT code. That relaxed the cell's atoms again at its volume, to 0.003 eV/Å, and found its force constants by perturbation theory, at 300 eV and Γ. They were interpolated to 4×4×4 wavevectors, with the long-ranged forces of the Born charges. A mode's diffusivity sums its couplings to the others by the heat flux, and we gave that sum's delta function a Gaussian's standard deviation of 0.45 meV, which is four spacings of the lower half of the modes. The modes have Bose–Einstein statistics, and the structure is frozen at every temperature. Anharmonicity, the long free paths of sound waves, any electrons' heat and a film's interfaces are left out.", "known_error": "It usually reads low, and it failed its check on changes. For about 35 chalcogenide glasses and films at room temperature, it gave a median of about 0.75 of the measured value, and 0.6 to 1.15 for eight in ten. Most bulk selenides read about 0.7, as did Ge₂Sb₂Te₅, the best-measured film, while one laboratory's films and two Te-rich glasses mostly read high. It followed the changes among bulk Ge–Ga–Se glasses, but among like tellurides it did worse than assuming none. Other temperatures are unchecked, and many such glasses soften or crystallise below 600 K.", "at_300_k_w_per_m_k": 0.182, "along_x_y_and_z_at_300_k_w_per_m_k": [0.191, 0.17, 0.185], "by_temperature_w_per_m_k": {"100 K": 0.162, "150 K": 0.173, "200 K": 0.178, "250 K": 0.18, "300 K": 0.182, "400 K": 0.183, "500 K": 0.184, "600 K": 0.184}}, "dielectric_response": {"method": "Perturbation theory in r²SCAN+rVV10 by our DFT code, on one shifted k-point, with the ions' part from the harmonic modes at Γ. One soft mode can dominate that part in a cell.", "known_error": "These weren't checked against measurements, and defect levels in a quenched cell's gap can inflate them. In 99 chalcogenide cells the electronic constant was a median 6% above that of a method in VASP, and the static one 9%. In this cell, the program warned that the k-points may be too few for this response.", "electronic_dielectric_constant": 13.0, "static_dielectric_constant": 27.5, "mean_born_charges_e": {"Ge": 2.53, "S": -2.21, "Sb": 1.59, "Se": -2.15}}, "run_times": ["r²SCAN+rVV10 relaxation, perturbation theory with a field and Allen–Feldman sums in our DFT code (96 atoms): 734 s on 16 vCPUs (AMD EPYC)."]}